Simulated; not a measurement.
{"formula": "IrPSe", "space_group": "Pmn2_1", "property": "spin–orbit splittings at the band edges", "method": {"name": "r²SCAN with spin–orbit coupling", "program": "our DFT code", "known_error": "In our tests on 11 semiconductors with no atom heavier than tellurium, r²SCAN's split-off energies were typically 5% under the measured ones (in Carrier and Wei, arXiv:cond-mat/0403409), while its gaps are usually too narrow, and its spin splittings have had only one test against measurement (Sakano et al., arXiv:1205.3005)."}, "notes": ["The bands, and so the gap, were made self-consistent with spin–orbit coupling, with no atom moved.", "Coordinates of k are in the reciprocal axes of the conventional cell."], "caution": "The crystal's structure or ground state is in some doubt; see the notes after the results.", "values": {"r²SCAN_gap_without_the_coupling_eV": 1.02, "r²SCAN_gap_with_the_coupling_eV": 0.93, "valence_top_at": "near k = (0, 0.41, 0)", "conduction_bottom_at": "zone-boundary point k = (0.5, 0, 0.5)", "valence_spin_splitting_meV": 98, "conduction_spin_splitting_meV": 0, "conduction_spin_splitting_coefficient_α_eV_Å": 0.19}, "structure": {"cell": {"a": 3.687, "b": 4.769, "c": 5.824}, "sites": [["Ir", "2a", 0, 0.2242, 0], ["P", "2a", 0, 0.0421, 0.3725], ["Se", "2a", 0, 0.4426, 0.6112]], "relaxed_in": "r²SCAN", "starting_structure": "a calculated one from the Alexandria database"}, "ground_state": {"method": "r²SCAN", "program": "our DFT code", "energy_above_hull_meV_per_atom": 48, "magnetic_order": "none"}, "repeats": [{"of": "a study of the band edges with spin–orbit coupling", "report": ["VASP calculated the crystal again in r²SCAN with spin–orbit coupling, self-consistently and with no atom moved. VASP's levels were taken at the k-points of our DFT code's edges. The bands without the coupling are our DFT code's, and so is the finding of which levels have opposed spins.", "Band gap with the coupling: 0.88 eV, indirect, from a point near k = (0, 0.41, 0) to the zone-boundary point k = (0.5, 0, 0.5). Here k is in the reciprocal axes of the conventional cell.", "Without the coupling, neither edge is a threefold level that lies clear of the other bands, so no split-off energy is given.", "Spins at the valence edge: the band's two branches lie 95 meV apart. The edge lies 0.123 Å⁻¹ from the zone-boundary point k = (0, 0.5, 0), where time reversal makes them meet, and 217 meV higher than the band there. That is more than the splitting, so the edge has been moved by something else, and no linear coefficient describes it. Close to that point the band's branches part by 2αk, with α of 2.68 eV Å along [0 1 0], 0.40 along [1 0 0], and next to nothing at right angles to both, which doesn't count as the edge's.", "Spins at the conduction edge: the band's two branches lie within 1 meV of each other. Near the zone-boundary point k = (0.5, 0, 0.5) they part by 2αk, with a linear coefficient α of 0.19 eV Å along [0 0 1] and next to nothing across it."]}], "notes_on_the_results": {"notes": ["Without the coupling, neither edge is a threefold level that lies clear of the other bands, so no split-off energy is given.", "Spins at the valence edge: the band's two branches lie 98 meV apart. The edge lies 0.123 Å⁻¹ from the zone-boundary point k = (0, 0.5, 0), where time reversal makes them meet, and 220 meV higher than the band there. That is more than the splitting, so the edge has been moved by something else, and no linear coefficient describes it. Close to that point the band's branches part by 2αk, with α of 2.94 eV Å along [0 1 0], 0.46 along [1 0 0], and next to nothing at right angles to both, which doesn't count as the edge's.", "Spins at the conduction edge: the band's two branches lie within 1 meV of each other. Near the zone-boundary point k = (0.5, 0, 0.5) they part by 2αk, with a linear coefficient α of 0.19 eV Å along [0 0 1] and next to nothing across it. The two branches carry next to no spin.", "The remaining notes are on the crystal's structure and ground state.", "The crystal lies 48 meV per atom above another structure of this formula, one from our own calculations in space group Pca2_1.", "At its size, the gap in r²SCAN is typically 20 to 40% too narrow, by our tests, and can be under half the real one."]}, "run_times": {"this_property": ["Our DFT code, r²SCAN+SOC single point with band energies (6 atoms, 90 k-points, with a search for the band edges over many further k-points): 17 s on 16 vCPUs (Intel Xeon)."]}}